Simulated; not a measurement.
{"formula": "AgMnF4·4H2O", "space_group": "P2_1/m", "property": "electric field gradients and quadrupole couplings", "method": {"name": "r²SCAN+U+rVV10 (U = 1.7 eV on Mn)", "program": "dft", "known_error": "In our tests on 74 crystals, none a known magnet or with a U, 83 quadrupole couplings lay typically 10% from the measured ones, but small ones can be far off, and in four salts with nearly degenerate d orbitals Fe's Mössbauer splittings were mostly 1.6 to 3 times too large."}, "notes": ["The gradients are for atoms at rest. Vzz is the tensor's principal value of largest size. A coupling is the size of eQVzz/h, for the isotope's tabulated quadrupole moment Q (Stone, IAEA, INDC(NDS)-0833, 2021). A site's number counts its element's sites in the structure's order.", "The gradients are those of the magnetic state, whose order, uneven filling of the orbitals or slight distortion can give a site a gradient or an asymmetry that the structure's symmetry forbids. Where it makes a site's atoms differ, the largest is given. An NQR line leaves out the hyperfine field of that order, which would split it.", "Our tests had no ²H. Where water or a CH₃, NH₃ or NH₄ group turns, a measured coupling is an average, and can be far smaller.", "The remaining notes are on the crystal's structure and ground state.", "In our tests on oxides, the gap in r²SCAN with a U missed measured ones by 0.5 eV on average, and was about as often too wide as too narrow.", "r²SCAN+U+rVV10 can choose the wrong magnetic order, or give one to a crystal that really has none."], "caution": "Some of these results are doubtful; see the notes after them.", "structure": {"cell": {"a": 6.555, "b": 7.114, "c": 7.459, "beta": 104.31}, "sites": [["Ag", "2e", 0.0441, 0.25, 0.0642], ["Mn", "2e", 0.2753, 0.25, 0.5427], ["O", "2e", 0.0456, 0.25, 0.6577], ["O", "2e", 0.5239, 0.25, 0.4492], ["O", "4f", 0.2373, 0.5184, 0.003], ["H", "4f", 0.0436, 0.6321, 0.3624], ["H", "4f", 0.2984, 0.4976, 0.8977], ["H", "4f", 0.3538, 0.5437, 0.11], ["H", "4f", 0.4532, 0.635, 0.6204], ["F", "4f", 0.1491, 0.0522, 0.3687], ["F", "4f", 0.4113, 0.0456, 0.72]], "relaxed_in": "r²SCAN+U+rVV10 (U = 1.7 eV on Mn)", "starting_structure": "a calculated one from the Materials Project"}, "values": {"sites": {"Ag": {"Vzz_1e21_V_per_m2": 10.7, "asymmetry": 0.4}, "Mn": {"Vzz_1e21_V_per_m2": 10.2, "asymmetry": 0.11, "Vzz_axis": "towards a neighbouring O", "isotope": "55Mn", "quadrupole_coupling_size_MHz": 81.0, "highest_NQR_line_MHz": 24.3}, "O1": {"Vzz_1e21_V_per_m2": -11.5, "asymmetry": 0.39, "isotope": "17O", "quadrupole_coupling_size_MHz": 7.12, "highest_NQR_line_MHz": 2.08}, "O2": {"Vzz_1e21_V_per_m2": -12.5, "asymmetry": 0.44, "isotope": "17O", "quadrupole_coupling_size_MHz": 7.76, "highest_NQR_line_MHz": 2.25}, "O3": {"Vzz_1e21_V_per_m2": -11.9, "asymmetry": 0.9, "isotope": "17O", "quadrupole_coupling_size_MHz": 7.39, "highest_NQR_line_MHz": 1.98}, "H1": {"Vzz_1e21_V_per_m2": 2.35, "asymmetry": 0.14, "isotope": "2H", "quadrupole_coupling_size_MHz": 0.162, "highest_NQR_line_MHz": 0.128}, "H2": {"Vzz_1e21_V_per_m2": 3.53, "asymmetry": 0.12, "isotope": "2H", "quadrupole_coupling_size_MHz": 0.244, "highest_NQR_line_MHz": 0.19}, "H3": {"Vzz_1e21_V_per_m2": 3.63, "asymmetry": 0.11, "isotope": "2H", "quadrupole_coupling_size_MHz": 0.251, "highest_NQR_line_MHz": 0.195}, "H4": {"Vzz_1e21_V_per_m2": 2.7, "asymmetry": 0.15, "isotope": "2H", "quadrupole_coupling_size_MHz": 0.187, "highest_NQR_line_MHz": 0.147}, "F1": {"Vzz_1e21_V_per_m2": 7.94, "asymmetry": 0.41}, "F2": {"Vzz_1e21_V_per_m2": 4.84, "asymmetry": 0.67}}}, "ground_state": {"method": "r²SCAN+U+rVV10", "program": "dft", "energy_above_hull_meV_per_atom": 7, "magnetic_order": "ferromagnetic", "kind_of_order_is_decided_in_this_method": false}, "notes_on_the_results": {"notes": ["By Löwdin's projections, Mn's d orbitals hold 4.89 electrons, and dxy + dx²−y² − (dxz + dyz)/2 − dz² is +0.53, with z along the axis of Vzz. These counts move charge from anions to cations, so they compare only between sites with like neighbours, and to about 0.03 electron. A positive imbalance makes Vzz more positive, but uneven p orbitals, which aren't counted, often outweigh it.", "Where the asymmetry is near 1, Vzz's sign and axis say little.", "The remaining notes are on the crystal's structure and ground state.", "The magnetic order is undecided, since the lowest states are too close to rank with confidence.", "The electrons with a U may settle in several states, and this is the lowest that a search found in this cell."]}, "run_times": {"this_property": ["r²SCAN+U+rVV10 single point with electric field gradients (36 atoms, 120 k-points, spin-polarised): 39 s on 16 vCPUs (Intel Xeon).", "r²SCAN+U+rVV10 single point (36 atoms, 120 k-points, spin-polarised): 85 s on 16 vCPUs (Intel Xeon).", "Together these used 33 vCPU-minutes."]}}